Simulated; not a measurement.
{"formula": "MnAl2O4", "space_group": "Imma", "property": "magnetic ground state among collinear orders", "method": {"name": "r²SCAN+U (U = 1.7 eV on Mn)", "program": "dft", "known_error": "On oxides and halides with a U in our tests, it told rightly whether a magnet has a net moment or is an antiferromagnet in 158 of 184, missed measured ordered moments by 0.3 μB on average, and gave an order to 10 of 11 that really have none. Its competing phases and elements may have used any of our builds. Put on one zero, their energies agreed within 0.13 meV per atom in nine of ten, but about one magnetic run in fifty ended in another state."}, "notes": ["The moments are spins alone, and a site's is that within a sphere whose radius is about 0.4 of its atom's shortest bond.", "A label such as O2 counts that element's sites, in the structure's order.", "In our tests on oxides of divalent Mn or Ni, the gap in r²SCAN with a U was mostly too narrow, by up to 1.8 eV."], "caution": "Some of these results are doubtful; see the notes after them.", "values": {"magnetic_order": "antiferromagnetic", "kind_of_order_is_decided_in_this_method": true, "net_moment_μB_per_formula_unit": 0.0, "site_moments_μB": {"Mn": [4.14, -4.14], "O2": [0.04, -0.04]}, "list_of_orders": [{"order": "the ground state's order (spins opposed in all of the Mn–Mn pairs at 2.86 Å, none at 5.06 Å and none at 5.87 Å)", "energy_meV_per_magnetic_atom": -53}, {"order": "spins opposed in all of the Mn–Mn pairs at 2.86 Å, half at 5.06 Å and all at 5.87 Å", "energy_meV_per_magnetic_atom": -52}, {"order": "spins opposed in all of the Mn–Mn pairs at 2.86 Å, all at 5.06 Å and none at 5.87 Å", "energy_meV_per_magnetic_atom": -48}, {"order": "spins opposed in half of the Mn–Mn pairs at 2.86 Å, half at 5.06 Å and all at 5.87 Å", "energy_meV_per_magnetic_atom": -30}, {"order": "parallel spins", "energy_meV_per_magnetic_atom": 0}]}, "structure": {"cell": {"a": 5.682, "b": 5.88, "c": 8.263}, "sites": [["Mn", "4c", 0.25, 0.25, 0.25], ["Al", "4a", 0, 0, 0], ["Al", "4e", 0, 0.25, 0.6381], ["O", "8h", 0, 0.0119, 0.7714], ["O", "8i", 0.236, 0.25, 0.9915]], "relaxed_in": "r²SCAN+U (U = 1.7 eV on Mn)", "starting_structure": "a guess, made by putting other elements into another crystal's structure, and relaxing or resizing it with learned potentials"}, "ground_state": {"method": "r²SCAN+U", "program": "dft", "energy_above_hull_meV_per_atom": 125}, "notes_on_the_results": {"notes": ["By their coarse meshes of k-points, the list's energies can be several meV off.", "The crystal lies 125 meV per atom above another structure of this formula, one from the Materials Project in space group Fd-3m.", "Spins are opposed in all of the Mn–Mn pairs at 2.84 Å. The spins form alternating (100) layers, 2.8 Å apart.", "This is the lowest state found from eight collinear starts. The list's distances and energies, per Mn, are from rougher runs with fewer k-points, on the structure relaxed from parallel spins. With the two compared states relaxed and with the full k-points, this state lies 56 meV per Mn below parallel spins. The list leaves out further states, from −28 up."]}}